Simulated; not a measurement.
{"formula": "AgZrGe2O7", "space_group": "C2", "property": "refractive index and optical absorption", "method": {"name": "r²SCAN by independent particles, moved to HSE06's gap, without excitons, local fields, phonons or spin–orbit coupling", "program": "dft", "known_error": "We have no test on magnets, and in our tests on 54 other crystals with direct gaps over 1.2 eV, it missed the refractive index measured below the gap by 3% on average."}, "notes": ["The onsets share the error of HSE06's gap. We have no test on such magnets, and in our tests on 44 magnetic insulators of 3d metals HSE06 missed the measured gap by 0.7 eV on average.", "The remaining notes are on the crystal's structure and ground state.", "r²SCAN can choose the wrong magnetic order, or give one to a crystal that really has none."], "caution": "Some of these results are doubtful; see the notes after them.", "values": {"refractive_index_at_long_wavelengths": 2.06, "electronic_permittivity": 4.24, "refractive_index_at_589_nm": 2.62, "refractive_index_at_589_nm_by_polarisation": {"at 29° from c": 2.19, "along b": 2.8, "at 43° from a": 2.82}, "birefringence_at_long_wavelengths": 0.251, "birefringence_at_589_nm": 0.627, "abbe_number": null, "onset_of_direct_absorption_at_1_per_μm_eV": 2.21, "onset_above_band_gap_eV": 0.15, "onset_of_direct_absorption_at_10_per_μm_eV": 2.21, "direct_absorption_at_589_nm_per_μm": 0, "efficiency_of_an_ideal_solar_cell_0.5_μm_thick_by_direct_absorption_percent": 16.7}, "structure": {"cell": {"a": 6.955, "b": 8.741, "c": 4.973, "beta": 103.91}, "sites": [["Ag", "2a", 0, 0, 0], ["Zr", "2a", 0, 0.6172, 0], ["Ge", "4c", 0.2095, 0.2888, 0.4143], ["O", "2b", 0, 0.2112, 0.5], ["O", "4c", 0.1069, 0.8035, 0.2759], ["O", "4c", 0.1654, 0.465, 0.254], ["O", "4c", 0.2466, 0.6482, 0.8181]], "relaxed_in": "r²SCAN", "starting_structure": "a calculated one from the Open Quantum Materials Database"}, "ground_state": {"method": "r²SCAN", "program": "dft", "energy_above_hull_meV_per_atom": 73, "magnetic_order": "antiferromagnetic"}, "notes_on_the_results": {"notes": ["Every transition is moved up by 1.31 eV, which makes the least direct gap 2.21 eV, as in HSE06. The band gap in HSE06 is 2.06 eV, and without phonons nothing is absorbed between the two.", "The transition across r²SCAN's least direct gap is weak: its Kane energy 2|p|²/m is 0.10 eV, as a mean over polarisations. No transition at that point up to 3.0 eV higher has a mean Kane energy of 1 eV. But absorption is strong just above that gap, so the transition across the least direct gap doesn't describe the edge.", "Up to 9 eV, the mean ε₂, smoothed, has peaks of 2.8 at 3.0 eV and 4.0 at 7.6 eV.", "The mean index doesn't rise from 656 nm to 486, where it is 2.32 and 2.26, so it has no Abbe number.", "Sunlight (AM1.5G) offers 13.2 mA/cm² above the band gap of 2.06 eV, of which a film 500 nm thick on a mirror, with no reflection at its front, absorbs 10.4 by direct transitions. With only the radiative loss of a perfect absorber with that gap, a film's efficiency would be 16.7%. That is as uncertain as the absorption near the edge.", "The shift exceeds the gap that it corrects, so the strength of the absorption near the edge is uncertain. Where that absorption is strong, the index is uncertain too, even at long wavelengths. In a magnet one shift for all transitions is crude, and those within an ion's own shell, which colour many such crystals, are missing.", "The remaining notes are on the crystal's structure and ground state.", "Without a U, the gap in r²SCAN of a compound with moments on an open d shell can be several times too narrow."]}, "run_times": {"this_property": ["HSE06 single point with band energies (22 atoms, 24 k-points, bands at 8 k-points, spin-polarised): 82 s on 16 vCPUs (AMD EPYC).", "r²SCAN single point with independent-particle optics, 2 runs (22 atoms, 144 k-points, spin-polarised): 46 s (1 k-point for the optics, 39 empty bands) and 18 min (74 empty bands) on 16 vCPUs (AMD EPYC).", "Together these used 5.5 vCPU-hours."]}}